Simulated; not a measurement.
{"formula": "LaGaO3", "space_group": "Pnma", "property": "point defect", "of": {"defect": "interstitial La"}, "method": {"name": "HSE06 supercell at one k-point, with the atoms held where r²SCAN left them after a search in PBEsol, and corrected for its size", "program": "VASP 6.6.1, with our DFT code for the band gap and the permittivities, and pydefect 0.10.1 for the correction", "known_error": "This sort of defect wasn't checked systematically, but donors' levels deeper than 0.1 eV were 0.3 eV from measured ones on average, and anion vacancies' 0.5 eV."}, "notes": ["Charges from +3 to −1 were calculated, in a supercell of 80 atoms whose images lie 11.0 Å apart. There, at one mean-value k-point, away from Γ, VASP relaxed twelve defect structures with PBEsol, and then, with r²SCAN, the best at each charge that the defect held. A relaxation stops, often at its first step in the second functional, once it is predicted to gain under 4 meV more in the first or 8 meV in the second, and that gain is counted. One that runs out of steps may have up to 50 meV left. The size correction (after Kumagai and Oba) uses a static permittivity of 25 to 31 by axis.", "Where La has a partly filled d or f shell, its levels are less sure, since its structures and spins are r²SCAN's, and a hybrid too can misplace such a shell.", "Each charge's spin was chosen in PBEsol, at a k-point that splits degenerate levels, so a higher one may be the true one. Only its likeliest places were calculated, so a lower one may have been missed. Only the nearest neighbours are listed, so longer bonds may be left out.", "The remaining notes are on the crystal's structure and ground state.", "The gap in r²SCAN is typically 20 to 30% too narrow, by our tests."], "caution": "Some of these results are doubtful; see the notes after them.", "values": {"host_band_gap_eV": 5.42, "stable_charges": [3, 2, 1, 0, -1], "transition_levels": [{"charges": "+3/+2", "above_valence_band_eV": 4.16, "below_conduction_band_eV": 1.25}, {"charges": "+2/+1", "above_valence_band_eV": 4.58, "below_conduction_band_eV": 0.84}, {"charges": "+1/0", "above_valence_band_eV": 4.72, "below_conduction_band_eV": 0.69}, {"charges": "0/-1", "above_valence_band_eV": 5.06, "below_conduction_band_eV": 0.36}]}, "structure": {"cell": {"a": 5.501, "b": 7.782, "c": 5.523}, "sites": [["La", "4c", 0.0203, 0.25, 0.4947], ["Ga", "4a", 0, 0, 0], ["O", "4c", -0.0086, 0.25, 0.9307], ["O", "8d", 0.2262, 0.5371, 0.7267]], "relaxed_in": "r²SCAN", "starting_structure": "a measured one from the Crystallography Open Database"}, "ground_state": {"method": "r²SCAN", "program": "our DFT code", "energy_above_hull_meV_per_atom": 0, "magnetic_order": "none"}, "notes_on_the_results": {"notes": ["VASP then ran HSE06 on five of the defect's structures and on the perfect cell, with the atoms held. Those are the states that were stable in r²SCAN or might become so, and the hybrid hasn't tested any other charge. The valence-band top is the perfect cell's highest level, moved by r²SCAN's step from its k-point to the true top, and the gap of 5.4 eV is HSE06's by our DFT code.", "As the Fermi level rises through the gap, the defect's charge goes from +3 to +2, then +1, then 0, then −1. (+3/+2) lies 4.16 eV above the valence-band top and 1.25 eV below the conduction-band bottom. (+2/+1) lies 4.58 eV above the valence-band top and 0.84 eV below the conduction-band bottom. (+1/0) lies 4.72 eV above the valence-band top and 0.69 eV below the conduction-band bottom. (0/−1) lies 5.06 eV above the valence-band top and 0.36 eV below the conduction-band bottom.", "Counting from the valence-band top, the study from r²SCAN's energies, in the same gap, has (+3/+2) at 4.11 eV; (+2/0) at 4.69 eV; (0/−1) at 5.03 eV.", "At a charge of +3, it has 6 O at 2.20 to 2.57 Å and 1 La at 2.63 Å, and one La atom has moved 1.4 Å away from it. At a charge of +2, with one unpaired electron and 88% of the atoms' spin on four La, it has 6 O at 2.23 to 2.60 Å and 1 La at 2.64 Å, and one La atom has moved 1.4 Å away from it. At a charge of +1, it has 4 O at 2.18 to 2.43 Å and 1 Ga at 2.61 Å, and one La atom has moved 1.1 Å away from it. At a charge of 0, with one unpaired electron and 81% of the atoms' spin on three La, it has 5 O at 2.22 to 2.71 Å, 1 Ga at 2.61 Å and 1 La at 2.70 Å, and one La atom has moved 1.2 Å away from it. At a charge of −1, it has 6 O at 2.28 to 2.71 Å, 1 Ga at 2.57 Å and 1 La at 2.68 Å, and one La atom has moved 1.4 Å away from it.", "The charge +1 is stable by only 0.07 eV, which is within this method's error, so it may not be stable at all. HSE06 often makes so wide a gap too narrow, by a few tenths of an eV or, in the widest, by over 2 eV, so levels may lie further from one edge or both than is given, and one just inside the true gap may be missed."]}, "run_times": {"this_property": ["Our DFT code, r²SCAN single point (20 atoms, 36 k-points): 8 s on 4 vCPUs (AMD EPYC).", "Our DFT code, HSE06 single point with band energies (20 atoms, 24 k-points, bands at 4 k-points): 86 s on 16 vCPUs (AMD EPYC).", "Our DFT code, r²SCAN single point with band energies (20 atoms, 72 k-points, bands at 4 k-points): 15 s on 4 vCPUs (AMD EPYC).", "Our DFT code, r²SCAN DFPT Γ-point phonons, permittivity and Born charges with their ground state (20 atoms, 36 k-points, further k-points of its own for the field's response): 46 s on 16 vCPUs (AMD EPYC).", "pydefect, finite-size charge corrections, 18 runs: 2 to 3 s each on 4 vCPUs, summing to 41 s.", "Its runs, timed or not, include those on the perfect crystal, and the semilocal search for the defect's structures."]}}